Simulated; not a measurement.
{"formula": "CaPdF4", "space_group": "P2_1/c", "property": "refractive index and optical absorption", "method": {"name": "r²SCAN by independent particles, moved to HSE06's gap, without excitons, local fields, phonons or spin–orbit coupling", "program": "dft", "known_error": "We have no test on magnets, and in our tests on 54 other crystals with direct gaps over 1.2 eV, it missed the refractive index measured below the gap by 3% on average."}, "notes": ["In a magnet one shift for all transitions is crude, and those within an ion's own shell, which colour many such crystals, are missing.", "The onsets share the error of HSE06's gap. In our one test on a magnet of a 4d or 5d metal HSE06's gap was about 2 eV wider than the measured one, and in 44 magnetic insulators of 3d metals it missed by 0.7 eV on average.", "Coordinates of k are in the reciprocal axes of the conventional cell.", "The remaining notes are on the crystal's structure and ground state.", "r²SCAN can choose the wrong magnetic order, or give one to a crystal that really has none."], "caution": "The crystal's structure or ground state is in some doubt; see the notes after the results.", "structure": {"cell": {"a": 5.403, "b": 5.481, "c": 5.494, "beta": 92.23}, "sites": [["Ca", "2a", 0, 0, 0], ["Pd", "2d", 0.5, 0, 0.5], ["F", "4e", 0.1683, 0.1639, 0.3461], ["F", "4e", 0.3308, 0.6839, 0.3079]], "relaxed_in": "r²SCAN", "starting_structure": "a calculated one from the Alexandria database"}, "values": {"refractive_index_at_long_wavelengths": 1.63, "electronic_permittivity": 2.67, "refractive_index_at_589_nm": 1.66, "refractive_index_at_589_nm_by_polarisation": {"at 10° from a": 1.61, "nearly perpendicular to the ab plane": 1.69, "along b": 1.69}, "birefringence_at_long_wavelengths": 0.062, "birefringence_at_589_nm": 0.082, "abbe_number": 25, "onset_of_direct_absorption_at_1_per_μm_eV": 3.92, "onset_above_band_gap_eV": 0.03, "onset_of_direct_absorption_at_10_per_μm_eV": 4.01, "direct_absorption_at_589_nm_per_μm": 0, "efficiency_of_an_ideal_solar_cell_0.5_μm_thick_by_direct_absorption_percent": 0.1}, "ground_state": {"method": "r²SCAN", "program": "dft", "energy_above_hull_meV_per_atom": 37, "magnetic_order": "antiferromagnetic"}, "notes_on_the_results": {"notes": ["Every transition is moved up by 1.79 eV, which makes the least direct gap 3.92 eV, as in HSE06. The band gap in HSE06 is 3.89 eV, and without phonons nothing is absorbed between the two.", "The transition across r²SCAN's least direct gap, at the zone-boundary point k = (0, 0.5, 0.5), is forbidden or nearly so: its Kane energy 2|p|²/m is under 0.01 eV. No transition at that point up to 3.0 eV higher has a mean Kane energy of 1 eV. But absorption is strong just above that gap, so the transition across the least direct gap doesn't describe the edge.", "The polarisations' onsets lie close together: their spread, from where one reaches 1 per μm to where all do, is 0.06 eV.", "Up to 11 eV, the mean ε₂, smoothed by 0.1 eV, has peaks of 2.1 at 4.2 eV, 0.97 at 5.1 eV, 2.6 at 7.2 eV and 1.9 at 7.8 eV.", "The remaining notes are on the crystal's structure and ground state.", "Another structure of this formula, one from the Materials Project in space group I4/mcm, lies 29 meV per atom below the crystal.", "Without a U, the gap in r²SCAN of a compound with moments on an open d shell can be several times too narrow."]}, "run_times": {"this_property": ["HSE06 single point with band energies (12 atoms, 54 k-points, bands at 6 k-points, spin-polarised): 26 s on 16 vCPUs (AMD EPYC).", "r²SCAN single point with independent-particle optics (12 atoms, 250 k-points, 112 bands, k·p interpolation between the k-points, spin-polarised): 49 s on 16 vCPUs (AMD EPYC).", "r²SCAN single point with independent-particle optics (12 atoms, 250 k-points, 1 k-point for the optics, 38 empty bands, spin-polarised): 41 s on 16 vCPUs (AMD EPYC).", "Together these used 31 vCPU-minutes."]}}